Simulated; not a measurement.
{"series": "Capture at the (-2/-3) level of v_Si in SiGe, ordered as zinc blende (the real alloy is random), alone and with a neighbouring defect", "what_changes": "the neighbour", "about": "These values are gathered from the members' own records, and the series may have further members that aren't given here. A pair of members is compared in the methods that have both. The methods disagree on it if two put it in opposite orders, each by more than any stated margin, and it's otherwise too close to tell if one is within that margin. Signs are counted likewise. A percentage is null where the mean size is within the margin. Agreement between methods doesn't show that they're right.", "quantities": [{"quantity": "the level above the valence band, in eV", "methods_and_checks": ["DFT, in supercells of 120 to 224 sites, with the screened hybrid HSE06, r²SCAN with 1/ε∞ of exact exchange (DD-r²SCAN), the middle-range hybrid HISS and plain r²SCAN. Each has its own band edges and its own curves, along the line between the two charges' minima. A small v is a vacancy. HSE06's levels passed their lab check, missing 55 measured ones, mostly in Si, Ge and GaN, by 0.13 eV on average (10% of the gap), while HISS's and r²SCAN's failed it. HSE06's differences within a host missed by 0.14 eV, nearly their own mean size, its only three in oxides were about 0.4 eV too shallow, and no gate oxide or silicon nitride was checked."], "members": [{"member": "v_Si", "note": "Its own record has further notes. It's outside the gap in HISS and r²SCAN.", "HSE06": 1.06, "DD-r²SCAN": 1.08, "HISS": 1.37, "r²SCAN": 0.89}, {"member": "v_Ge–v_Si", "note": "Its own record has further notes. It's outside the gap in r²SCAN.", "HSE06": 1.05, "DD-r²SCAN": 1.03, "HISS": 1.35, "r²SCAN": 0.81}, {"member": "B_Si–v_Si", "note": "Its own record has further notes. It's outside the gap in r²SCAN. The search for starts, in HSE06 or r²SCAN, met a state well under its own lowest B_Si–v_Si(-3), at this charge or another, in which the host had rearranged further or another defect had formed. That state wasn't taken as a start.", "HISS": 1.34, "r²SCAN": 0.84}, {"member": "P_Si–v_Si", "note": "Its own record has further notes. It's outside the gap in r²SCAN. The search for starts, in HSE06 or r²SCAN, met a state well under its own lowest P_Si–v_Si(-3), at this charge or another, in which the host had rearranged further or another defect had formed. That state wasn't taken as a start.", "DD-r²SCAN": 1.06, "HISS": 1.31, "r²SCAN": 0.87}, {"member": "Ga_Si–v_Si", "note": "Its own record has further notes. It's outside the gap in r²SCAN."}]}, {"quantity": "the mean of the two charges' relaxation energies, in eV", "methods_and_checks": ["DFT, in supercells of 120 to 224 sites, with the screened hybrid HSE06, r²SCAN with 1/ε∞ of exact exchange (DD-r²SCAN), the middle-range hybrid HISS and plain r²SCAN. Each has its own band edges and its own curves, along the line between the two charges' minima. A small v is a vacancy. These missed their lab check: 20 in HSE06, mostly in GaN, were too large by 0.17 eV on average (53% of their mean), as an offset and not a factor, though changes within a host were good to 28%."], "members": [{"member": "v_Si", "note": "Its own record has further notes.", "HSE06": 0.13, "DD-r²SCAN": 0.13, "HISS": 0.18, "r²SCAN": 0.07}, {"member": "v_Ge–v_Si", "note": "Its own record has further notes.", "HSE06": 0.12, "DD-r²SCAN": 0.11, "HISS": 0.12, "r²SCAN": 0.09}, {"member": "B_Si–v_Si", "note": "Its own record has further notes.", "HSE06": 0.16, "HISS": 0.19, "r²SCAN": 0.11}, {"member": "P_Si–v_Si", "note": "Its own record has further notes.", "HSE06": 0.13, "DD-r²SCAN": 0.13, "HISS": 0.15, "r²SCAN": 0.09}, {"member": "Ga_Si–v_Si", "note": "Its own record has further notes.", "HSE06": 0.14, "DD-r²SCAN": 0.13, "HISS": 0.16, "r²SCAN": 0.11}], "agreement": {"margin": 0.03, "all methods": {"on_each_member's_sign": {"agree": 5, "disagree": 0}, "on_each_pair's_order": {"agree": 0, "disagree": 0, "too_close_to_tell": 10}}, "HISS against HSE06": {"on_each_member's_sign": {"agree": 5, "disagree": 0}, "on_each_pair's_order": {"agree": 1, "disagree": 0, "too_close_to_tell": 9}, "mean_difference": 0.024, "mean_absolute_difference_as_percent_of_the_mean_size": 17.6, "mean_absolute_difference_in_changes_between_members_as_percent_of_their_mean_size": null}, "r²SCAN against HSE06": {"on_each_member's_sign": {"agree": 5, "disagree": 0}, "on_each_pair's_order": {"agree": 0, "disagree": 0, "too_close_to_tell": 10}, "mean_difference": -0.042, "mean_absolute_difference_as_percent_of_the_mean_size": 30.9, "mean_absolute_difference_in_changes_between_members_as_percent_of_their_mean_size": null}, "DD-r²SCAN against HSE06": {"on_each_member's_sign": {"agree": 4, "disagree": 0}, "on_each_pair's_order": {"agree": 0, "disagree": 0, "too_close_to_tell": 6}, "mean_difference": -0.005, "mean_absolute_difference_as_percent_of_the_mean_size": 3.8, "mean_absolute_difference_in_changes_between_members_as_percent_of_their_mean_size": null}}}, {"quantity": "the classical barrier to capturing an electron, in eV, where the level is in the gap and the curves give one under 2.5", "methods_and_checks": ["DFT, in supercells of 120 to 224 sites, with the screened hybrid HSE06, r²SCAN with 1/ε∞ of exact exchange (DD-r²SCAN), the middle-range hybrid HISS and plain r²SCAN. Each has its own band edges and its own curves, along the line between the two charges' minima. A small v is a vacancy. These missed their lab check: half of 16 in HSE06 were 0.12 to 2.3 eV where the measured activation energy is under 0.09, so a high one doesn't show that the real capture is slow."], "members": [{"member": "v_Si", "note": "Its own record has further notes.", "HSE06": 0.02, "DD-r²SCAN": 0.02}, {"member": "v_Ge–v_Si", "note": "Its own record has further notes.", "HSE06": 0.01, "DD-r²SCAN": 0.0, "HISS": 0.03}, {"member": "B_Si–v_Si", "note": "Its own record has further notes.", "HSE06": 0.02, "HISS": 0.04}, {"member": "P_Si–v_Si", "note": "Its own record has further notes.", "HSE06": 0.01, "DD-r²SCAN": 0.02, "HISS": 0.02}, {"member": "Ga_Si–v_Si", "note": "Its own record has further notes.", "HSE06": 0.01, "DD-r²SCAN": 0.01, "HISS": 0.01}], "agreement": {"margin": 0.03, "all methods": {"on_each_member's_sign": {"agree": 0, "disagree": 0, "too_close_to_tell": 5}, "on_each_pair's_order": {"agree": 0, "disagree": 0, "too_close_to_tell": 9}}, "DD-r²SCAN against HSE06": {"on_each_member's_sign": {"agree": 0, "disagree": 0, "too_close_to_tell": 4}, "on_each_pair's_order": {"agree": 0, "disagree": 0, "too_close_to_tell": 6}, "mean_difference": 0.0, "mean_absolute_difference_as_percent_of_the_mean_size": null, "mean_absolute_difference_in_changes_between_members_as_percent_of_their_mean_size": null}, "HISS against HSE06": {"on_each_member's_sign": {"agree": 0, "disagree": 0, "too_close_to_tell": 4}, "on_each_pair's_order": {"agree": 0, "disagree": 0, "too_close_to_tell": 6}, "mean_difference": 0.0125, "mean_absolute_difference_as_percent_of_the_mean_size": null, "mean_absolute_difference_in_changes_between_members_as_percent_of_their_mean_size": null}}}, {"quantity": "the classical barrier to capturing a hole, in eV, where the level is in the gap and the curves give one under 2.5", "methods_and_checks": ["DFT, in supercells of 120 to 224 sites, with the screened hybrid HSE06, r²SCAN with 1/ε∞ of exact exchange (DD-r²SCAN), the middle-range hybrid HISS and plain r²SCAN. Each has its own band edges and its own curves, along the line between the two charges' minima. A small v is a vacancy. These missed their lab check: half of 16 in HSE06 were 0.12 to 2.3 eV where the measured activation energy is under 0.09, so a high one doesn't show that the real capture is slow."], "members": [{"member": "v_Si", "note": "Its own record has further notes. HSE06's and DD-r²SCAN's rest on an extended curve."}, {"member": "v_Ge–v_Si", "note": "Its own record has further notes. HSE06's and DD-r²SCAN's rest on an extended curve."}, {"member": "B_Si–v_Si", "note": "Its own record has further notes. HSE06's is not found, as too few points count."}, {"member": "P_Si–v_Si", "note": "Its own record has further notes. HSE06's is over 2.5."}, {"member": "Ga_Si–v_Si", "note": "Its own record has further notes. HSE06's is 1.6 to over 2.5, by where the extension begins. In HSE06 the range of the hole's barrier includes an extension from a point at which two orbitals seem to mix, which tends to be too high."}]}]}